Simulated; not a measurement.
{"formula": "LaMnGeO5", "space_group": "P-1", "property": "infrared spectrum", "method": {"name": "r²SCAN+U (U = 1.7 eV on Mn), from the harmonic vibrations at Γ and the Born charges, with those charges from Berry phases, and with the electronic permittivity in HSE06", "program": "dft", "known_error": "In our tests of r²SCAN on 200 measured infrared and Raman lines of 41 crystals, half of the frequencies were within 1.6% and nine in ten within 7%, soft ones worst, but no intensity was compared with a measurement; none of those tests was on a magnet."}, "notes": ["In our tests HSE06's electronic permittivity was 5% below the measured one in MnO, and 7 to 25% below PBEsol+U's in four oxides.", "By symmetry, the optical modes are 21Ag, seen in Raman spectra alone; and 24Au, seen in infrared spectra alone.", "Only a few kinds of bond are examined in naming a mode's motion, so it may also stretch others.", "The lines are at their harmonic, transverse frequencies. Stability away from Γ wasn't calculated. Intensities are areas, averaged over directions and for a mole of the formula as it's written. A relative one has the largest as 100, and is null where symmetry forbids the line. Only the main shares of the kinetic energy are given.", "The remaining notes are on the crystal's structure and ground state.", "In our tests on oxides, the gap in r²SCAN with a U missed measured ones by 0.5 eV on average, and was about as often too wide as too narrow.", "r²SCAN+U can choose the wrong magnetic order, or give one to a crystal that really has none."], "values": {"infrared_active_lines": 24, "strongest_line_cm-1": 605, "its_intensity_km_per_mol": 1324, "total_intensity_km_per_mol": 6417, "highest_polar_longitudinal_frequency_cm-1": 815, "lines": [{"frequency_cm-1": 80, "symmetry": "Ag", "relative_intensity": null, "raman_active": true, "kinetic_energy": "La 77%"}, {"frequency_cm-1": 109, "symmetry": "Au", "relative_intensity": 6, "raman_active": false, "kinetic_energy": "La 37%, Mn 35%, O 28%"}, {"frequency_cm-1": 111, "symmetry": "Ag", "relative_intensity": null, "raman_active": true, "kinetic_energy": "La 42%, O 30%, Ge 28%"}, {"frequency_cm-1": 118, "symmetry": "Ag", "relative_intensity": null, "raman_active": true, "kinetic_energy": "La 49%, Ge 26%, O 25%"}, {"frequency_cm-1": 143, "symmetry": "Au", "relative_intensity": 5, "raman_active": false, "kinetic_energy": "La 53%, Mn 17%, Ge 16%"}, {"frequency_cm-1": 144, "symmetry": "Ag", "relative_intensity": null, "raman_active": true, "kinetic_energy": "La 46%, O 33%, Ge 21%"}, {"frequency_cm-1": 145, "symmetry": "Au", "relative_intensity": 9, "raman_active": false, "kinetic_energy": "Mn 56%, O 16%, La 15%"}, {"frequency_cm-1": 160, "symmetry": "Au", "relative_intensity": 14, "raman_active": false, "kinetic_energy": "La 34%, Ge 31%, O 22%"}, {"frequency_cm-1": 188, "symmetry": "Ag", "relative_intensity": null, "raman_active": true, "kinetic_energy": "La 42%, O 29%, Ge 28%"}, {"frequency_cm-1": 194, "symmetry": "Ag", "relative_intensity": null, "raman_active": true, "kinetic_energy": "O 40%, Ge 34%, La 26%"}, {"frequency_cm-1": 199, "symmetry": "Au", "relative_intensity": 9, "raman_active": false, "kinetic_energy": "Mn 46%, O 34%"}, {"frequency_cm-1": 215, "symmetry": "Au", "relative_intensity": 3, "raman_active": false, "kinetic_energy": "O 64%, Mn 30%"}, {"frequency_cm-1": 221, "symmetry": "Ag", "relative_intensity": null, "raman_active": true, "kinetic_energy": "O 76%"}, {"frequency_cm-1": 224, "symmetry": "Au", "relative_intensity": 12, "raman_active": false, "kinetic_energy": "O 57%, Mn 25%"}, {"frequency_cm-1": 240, "symmetry": "Au", "relative_intensity": 10, "raman_active": false, "kinetic_energy": "O 48%, Mn 34%, Ge 16%"}, {"frequency_cm-1": 247, "symmetry": "Ag", "relative_intensity": null, "raman_active": true, "kinetic_energy": "O 78%, Ge 20%"}, {"frequency_cm-1": 249, "symmetry": "Au", "relative_intensity": 7, "raman_active": false, "kinetic_energy": "O 60%, Mn 25%"}, {"frequency_cm-1": 263, "symmetry": "Ag", "relative_intensity": null, "raman_active": true, "kinetic_energy": "O 85%"}, {"frequency_cm-1": 266, "symmetry": "Au", "relative_intensity": 3, "raman_active": false, "kinetic_energy": "O 50%, Mn 38%"}, {"frequency_cm-1": 287, "symmetry": "Ag", "relative_intensity": null, "raman_active": true, "kinetic_energy": "O 89%"}, {"frequency_cm-1": 300, "symmetry": "Au", "relative_intensity": 2, "raman_active": false, "kinetic_energy": "O 67%, Mn 23%"}, {"frequency_cm-1": 303, "symmetry": "Au", "relative_intensity": 35, "raman_active": false, "kinetic_energy": "O 59%, Mn 35%"}, {"frequency_cm-1": 330, "symmetry": "Au", "relative_intensity": 35, "raman_active": false, "kinetic_energy": "O 61%, Mn 22%"}, {"frequency_cm-1": 340, "symmetry": "Ag", "relative_intensity": null, "raman_active": true, "kinetic_energy": "O 98%"}, {"frequency_cm-1": 350, "symmetry": "Ag", "relative_intensity": null, "raman_active": true, "kinetic_energy": "O 97%"}, {"frequency_cm-1": 360, "symmetry": "Au", "relative_intensity": 33, "raman_active": false, "kinetic_energy": "O 74%"}, {"frequency_cm-1": 368, "symmetry": "Au", "relative_intensity": 4, "raman_active": false, "kinetic_energy": "O 61%, Mn 31%"}, {"frequency_cm-1": 387, "symmetry": "Ag", "relative_intensity": null, "raman_active": true, "kinetic_energy": "O 91%"}, {"frequency_cm-1": 419, "symmetry": "Au", "relative_intensity": 26, "raman_active": false, "kinetic_energy": "O 85%"}, {"frequency_cm-1": 420, "symmetry": "Ag", "relative_intensity": null, "raman_active": true, "kinetic_energy": "O 87%"}, {"frequency_cm-1": 426, "symmetry": "Au", "relative_intensity": 6, "raman_active": false, "kinetic_energy": "O 55%, Mn 35%"}, {"frequency_cm-1": 432, "symmetry": "Ag", "relative_intensity": null, "raman_active": true, "kinetic_energy": "O 90%"}, {"frequency_cm-1": 447, "symmetry": "Au", "relative_intensity": 28, "raman_active": false, "kinetic_energy": "O 71%, Mn 23%"}, {"frequency_cm-1": 490, "symmetry": "Ag", "relative_intensity": null, "raman_active": true, "kinetic_energy": "O 92%"}, {"frequency_cm-1": 538, "symmetry": "Au", "relative_intensity": 20, "raman_active": false, "kinetic_energy": "O 71%, Mn 29%"}, {"frequency_cm-1": 605, "symmetry": "Au", "relative_intensity": 100, "raman_active": false, "kinetic_energy": "O 84%, Mn 15%"}, {"frequency_cm-1": 641, "symmetry": "Ag", "relative_intensity": null, "raman_active": true, "kinetic_energy": "O 94%"}, {"frequency_cm-1": 666, "symmetry": "Ag", "relative_intensity": null, "raman_active": true, "kinetic_energy": "O 84%, Ge 16%", "motion": "stretches Ge–O"}, {"frequency_cm-1": 670, "symmetry": "Au", "relative_intensity": 37, "raman_active": false, "kinetic_energy": "O 85%, Ge 15%", "motion": "stretches Ge–O"}, {"frequency_cm-1": 724, "symmetry": "Au", "relative_intensity": 40, "raman_active": false, "kinetic_energy": "O 87%", "motion": "stretches Ge–O"}, {"frequency_cm-1": 728, "symmetry": "Au", "relative_intensity": 34, "raman_active": false, "kinetic_energy": "O 81%, Ge 18%", "motion": "stretches Ge–O"}, {"frequency_cm-1": 731, "symmetry": "Ag", "relative_intensity": null, "raman_active": true, "kinetic_energy": "O 83%, Ge 17%", "motion": "stretches Ge–O"}, {"frequency_cm-1": 757, "symmetry": "Ag", "relative_intensity": null, "raman_active": true, "kinetic_energy": "O 94%", "motion": "stretches Ge–O"}, {"frequency_cm-1": 775, "symmetry": "Au", "relative_intensity": 5, "raman_active": false, "kinetic_energy": "O 97%", "motion": "stretches Ge–O"}, {"frequency_cm-1": 790, "symmetry": "Ag", "relative_intensity": null, "raman_active": true, "kinetic_energy": "O 93%", "motion": "stretches Ge–O"}]}, "structure": {"cell": {"a": 5.725, "b": 5.745, "c": 6.999, "alpha": 105.99, "beta": 99.37, "gamma": 107.07}, "sites": [["La", "2i", 0.3493, 0.6896, 0.2228], ["Mn", "1a", 0, 0, 0], ["Mn", "1b", 0, 0, 0.5], ["Ge", "2i", 0.301, 0.6635, 0.7342], ["O", "2i", 0.0645, 0.6758, 0.8672], ["O", "2i", 0.0614, 0.9145, 0.2384], ["O", "2i", 0.2612, 0.3521, 0.5754], ["O", "2i", 0.3218, 0.8691, 0.5907], ["O", "2i", 0.426, 0.2585, 0.0659]], "relaxed_in": "r²SCAN+U (U = 1.7 eV on Mn)", "starting_structure": "a calculated one from the Open Quantum Materials Database"}, "ground_state": {"method": "r²SCAN+U", "program": "dft", "energy_above_hull_meV_per_atom": 0, "magnetic_order": "antiferromagnetic"}, "notes_on_the_results": {"notes": ["The Born charges, as means over directions and each element's atoms, are 4.17 for La, 3.51 for Mn, 3.36 for Ge and −2.21 for O. A line's dipole needn't follow from the mean Born charges, since their principal values run from 2.39 to 4.71 for Mn and from −3.95 to −1.11 for O."]}, "run_times": {"this_property": ["r²SCAN+U finite-difference Γ-point phonons with their ground state (32 atoms, 40 k-points, spin-polarised): 61 min on 16 vCPUs (Intel Xeon).", "r²SCAN+U single point with Berry-phase polarisation, 49 runs (32 atoms, 75 k-points, spin-polarised): 32 s to 3.0 min each on 16 vCPUs, summing to 72 min.", "HSE06 single point (32 atoms, 18 k-points, spin-polarised): 6.0 min on 16 vCPUs (AMD EPYC).", "HSE06 DFPT permittivity and Born charges with their ground state (32 atoms, 18 k-points, further k-points of its own for the field's response, spin-polarised): 20 min on 32 vCPUs (Intel Xeon).", "Together these used 48 vCPU-hours."]}}